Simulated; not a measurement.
{"formula": "MnPO4·H2O", "space_group": "C2/c", "property": "Bader charges", "method": {"name": "r²SCAN+U (U = 1.7 eV on Mn), with Bader's analysis of the density", "program": "our DFT code", "known_error": "In our tests on over 100 crystals, our DFT code's and VASP's mean charges of an element differed by 0.01 e in the median, and by about 0.3 e at most, in perchlorates, where our DFT code's match a calculation with all the electrons."}, "notes": ["Sites are numbered by element in the order of the structure's list, and are given only where an element's atoms differ by 0.05 e or more.", "A Bader charge is not an oxidation state: in a salt it's usually smaller, and in an alloy it also counts how the atoms share the space.", "Our own script averages the atoms' charges, and gives any maximum of the density on a bond between two like atoms of a non-metal or metalloid to those atoms.", "The remaining notes are on the crystal's structure and ground state.", "In our tests on oxides, the gap in r²SCAN with a U missed measured ones by 0.5 eV on average, and was about as often too wide as too narrow.", "r²SCAN+U can choose the wrong magnetic order, or give one to a crystal that really has none."], "values": {"mean_charges_e": {"Mn": 1.95, "H": 0.65, "P": 3.9, "O": -1.43}, "charges_of_unlike_sites_e": {"O1": -1.28, "O2": -1.46, "O3": -1.47}, "mean_basin_volumes_Å3": {"Mn": 8.0, "H": 1.5, "P": 2.8, "O": 15.1}}, "structure": {"cell": {"a": 6.864, "b": 7.574, "c": 7.396, "beta": 112.02}, "sites": [["Mn", "4c", 0.25, 0.25, 0], ["H", "8f", 0.088, 0.0238, 0.7033], ["P", "4e", 0, 0.4226, 0.25], ["O", "4e", 0, 0.8999, 0.25], ["O", "8f", 0.0368, 0.306, 0.0969], ["O", "8f", 0.1971, 0.461, 0.8452]], "relaxed_in": "r²SCAN+U (U = 1.7 eV on Mn)", "starting_structure": "a measured one from the Crystallography Open Database"}, "ground_state": {"method": "r²SCAN+U", "program": "our DFT code", "energy_above_hull_meV_per_atom": 0, "magnetic_order": "antiferromagnetic"}, "run_times": {"this_property": ["Our DFT code, r²SCAN+U single point with Bader charges (36 atoms, 120 k-points, spin-polarised): 44 s on 16 vCPUs (AMD EPYC)."]}}